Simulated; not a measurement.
{"formula": "ZrIr4Zn2Ga", "space_group": "P4/mmm", "property": "orbital make-up of the electronic states", "method": {"name": "r²SCAN, with Löwdin's projections of the states", "program": "our DFT code", "known_error": "In our tests on 61 crystals, our DFT code and VASP agreed within 0.05 eV on a centre and 1 point on a share nine times in ten, but another choice of orbitals often changes a share by 10 to 60% of itself, and typically moves a centre by 0.1 eV, or by 0.3 for an early metal's d and 0.7 for a metal's p."}, "notes": ["Our DFT code projects the states on free atoms' orbitals, made orthogonal by Löwdin's method, and our own script averages over energy, so counts and shares are approximate.", "A shell's centre is the mean energy of the middle 80% of its filled states, over all its element's atoms, and its marks are the means around their 10% and 90% points. Its count includes its share of the bonds, so a formally empty shell has one too.", "In our tests against measurement (in arXiv:1505.05245 and arXiv:2007.11150), r²SCAN put the d states of Zn and Cd 1.6 to 3.2 eV too high.", "Energies are from the Fermi level, and states are counted down to −12 eV, or −17 for Zr 4d, Zn 3d, Ga 4s and Ga 4p. A shell may have gaps between its marks, so its centre is a mean and needn't be a level. Weight in a distant band can pull a mark far out, and the centre too.", "Densities of states are of both spins, and are converged to about 5%, except beside narrow peaks and in dips. Those at the Fermi level are averaged over about 0.1 eV, so beside a steep edge they take in its tail.", "The rest of the states lies in shells that aren't named, such as most elements' outer s, or in no orbital, as between the atoms. Most metals' empty p shells aren't projected on, so their neighbours' counts and shares take in part of that weight.", "These states are calculated without spin–orbit coupling, which would split Ir 5d."], "structure": {"cell": {"a": 4.315, "c": 6.273}, "sites": [["Zr", "1a", 0, 0, 0], ["Ir", "4i", 0, 0.5, 0.2655], ["Zn", "1b", 0, 0, 0.5], ["Zn", "1c", 0.5, 0.5, 0], ["Ga", "1d", 0.5, 0.5, 0.5]], "relaxed_in": "r²SCAN", "starting_structure": "a calculated one from the Open Quantum Materials Database"}, "values": {"filled_shells": {"Zr 4d": {"electrons_per_atom": 3.1, "centre_eV": -3.45, "lower_mark_eV": -6.3, "upper_mark_eV": -1.2}, "Ir 5d": {"electrons_per_atom": 8.2, "centre_eV": -2.9, "lower_mark_eV": -5.5, "upper_mark_eV": -1.1}, "Zn 3d": {"electrons_per_atom": 10.0, "centre_eV": -7.24, "lower_mark_eV": -7.5, "upper_mark_eV": -6.1}, "Ga 4s": {"electrons_per_atom": 1.2, "centre_eV": -7.98, "lower_mark_eV": -10.0, "upper_mark_eV": -3.9}, "Ga 4p": {"electrons_per_atom": 2.6, "centre_eV": -4.6, "lower_mark_eV": -7.8, "upper_mark_eV": -1.3}}, "states_at_the_fermi_level_per_eV_per_atom": 0.18, "mean_states_per_eV_per_atom_in_ranges_from_the_fermi_level": {"−1.5 to 0 eV": 0.65, "−0.3 to 0 eV": 0.21, "0 to 0.3 eV": 0.17, "0 to 1.5 eV": 0.33}, "shares_at_the_fermi_level_percent": {"Ir 5d": 63, "Zr 4d": 13, "Ga 4p": 5, "Zn 3d": 1, "the rest": 18}, "states_at_the_fermi_level_per_eV_per_atom_of_its_element": {"Zr 4d": 0.18, "Ir 5d": 0.23, "Zn 3d": 0.007, "Ga 4s": 0.007, "Ga 4p": 0.067}}, "ground_state": {"method": "r²SCAN", "program": "our DFT code", "energy_above_hull_meV_per_atom": 10, "magnetic_order": "none"}, "notes_on_the_results": {"notes": ["Within 1.5 eV of the Fermi level the density of states, per eV and atom and averaged over about 0.1 eV, is highest (1.31) at −1.35 eV. Within 1.5 eV of the Fermi level it is lowest (0.16) at +0.25 eV."]}, "run_times": {"this_property": ["Our DFT code, r²SCAN single point with density of states (8 atoms, 384 k-points, 2,475-point k-mesh for the density of states): 41 s on 4 vCPUs (AMD EPYC)."]}}